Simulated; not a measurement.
{"formula": "Ag2HgGeTe2S2", "space_group": "Fmm2", "property": "electronic permittivity and Born charges", "method": {"name": "HSE06 perturbation theory, with the ions held, on the structure from r²SCAN+rVV10", "program": "dft", "known_error": "In our tests of HSE06 on 19 crystals without moments, the electronic permittivity was typically 2% from the measured one, and at worst 35% too low."}, "notes": ["HSE06, or a U, can also open a gap in a crystal that is really a metal, and an insulator's response then doesn't apply to it.", "The indices and the reflectance, at normal incidence, hold well below the gap and above the vibrations, and the polarisability is by Clausius and Mossotti's relation. A single permittivity is a mean over directions, and the single index and the reflectance follow from the mean electronic permittivity. The principal indices are listed lowest first, and the birefringence is their spread.", "Tensors have x along a and y in the plane of a and b, and a Born tensor is that of the atom at its site's listed position, with a row for each direction of the field.", "The structure's stability wasn't tested in HSE06.", "The remaining notes are on the crystal's structure and ground state.", "The ground state's two gaps alone don't show whether spin–orbit coupling has inverted the bands.", "r²SCAN+rVV10 puts Cu's and Ag's filled d levels too high, so such a compound's gap is typically 0.6 to 1.1 eV too narrow, and can close."], "caution": "Some of these results are doubtful; see the notes after them.", "values": {"electronic_permittivity": 8.75, "refractive_index": 2.96, "principal_refractive_indices": [2.798, 2.854, 3.207], "birefringence": 0.409, "reflectance_below_the_gap": 0.245, "electronic_polarisability_Å3_per_formula_unit": 37.3, "electronic_permittivity_tensor": [[7.83, 0, 0], [0, 10.3, 0], [0, 0, 8.15]], "born_charges_e": [{"site": "Ag", "mean": 1.17, "tensor": [[1.01, 0.13, 0], [-0.13, 1.17, 0], [0, 0, 1.32]]}, {"site": "Hg", "mean": 2.66, "tensor": [[2.93, 0, 0], [0, 3.32, 0], [0, 0, 1.72]]}, {"site": "Ge", "mean": 2.8, "tensor": [[2.97, 0, 0], [0, 2.97, 0], [0, 0, 2.45]]}, {"site": "Te", "mean": -1.48, "tensor": [[-0.62, 0, 0], [0, -2.48, -0.16], [0, -0.14, -1.33]]}, {"site": "S", "mean": -2.42, "tensor": [[-3.35, 0, 0.4], [0, -1.84, 0], [0.3, 0, -2.08]]}]}, "structure": {"cell": {"a": 8.329, "b": 8.748, "c": 11.895}, "sites": [["Ag", "8b", 0.25, 0.25, 0], ["Hg", "4a", 0, 0, 0.2274], ["Ge", "4a", 0, 0, 0.7073], ["Te", "8c", 0, 0.2281, 0.8454], ["S", "8d", 0.2225, 0, 0.6]], "relaxed_in": "r²SCAN+rVV10", "starting_structure": "a calculated one from the Open Quantum Materials Database"}, "ground_state": {"method": "r²SCAN+rVV10", "program": "dft", "energy_above_hull_meV_per_atom": 71, "magnetic_order": "none"}, "notes_on_the_results": {"notes": ["The DFT code puts the error of ε∞ from its k-points at 0.23, or 2.6% of its mean, which is within the 5% that we allow.", "The crystal has no gap in r²SCAN+rVV10, and a separate run found one of 0.40 eV in HSE06. Band gap in HSE06, with spin–orbit coupling: 0.42 eV, against 0.40 eV without it. With it the least direct gap is 0.53 eV.", "Where the gap without exact exchange is narrow or closed, as it is here, HSE06's electronic permittivity can be far off."]}, "run_times": {"this_property": ["HSE06 single point (8 atoms, 45 k-points): 30 s on 16 vCPUs (Intel Xeon).", "HSE06 DFPT permittivity and Born charges with their ground state (8 atoms, 45 k-points, 2,400-point non-uniform k-mesh for the field's response in a reduced basis, 2×2×2 k-mesh for the exact exchange in that response): 56 min on 32 vCPUs (Intel Xeon).", "Together these used 30 vCPU-hours."]}}